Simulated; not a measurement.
{"material": "amorphous Si₃₀Te₇₀ oxide", "nominal_atomic_percent": {"O": 66.67, "Si": 10.0, "Te": 23.33}, "how_its_cells_were_made": "The learned potential PET-MAD-S 1.6 cooled 6 melts of about 100 atoms (starting temperature 3200 to 3800 K) at 70 to 84 K/ps, with its pressure corrected to DFT's, to 45% of their starting temperature, and then to 300 K in a few ps. VASP, in r²SCAN+rVV10 without spin, then relaxed each glass's atoms and volume at 0 K. Springs kept the hot anions from pairing. So fast a quench leaves more disorder than a real glass has, and the composition may really crystallise or unmix.", "cell": "Number 5 of 6. One cell's values scatter about the glass's.", "atoms_in_the_cell": {"O": 66, "Si": 10, "Te": 23}, "structure": {"method": "A learned potential's quench, last relaxed in r²SCAN+rVV10 by our DFT code.", "cubic_cell_side_angstrom": 11.425, "positions_angstrom": {"O": [[2.22, 6.51, 7.85], [3.8, 4.85, 6.54], [9.94, 0.15, 2.01], [11.36, 8.54, 5.48], [0.5, 4.02, 4.78], [1.78, 3.35, 9.46], [5.67, 9.25, 6.15], [3.59, 11.33, 5.85], [4.72, 8.06, 8.36], [2.54, 8.09, 9.93], [6.17, 4.84, 8.21], [9.28, 9.69, 9.65], [8.36, 4.93, 0.47], [6.07, 0.43, 7.37], [6.48, 8.44, 3.81], [2.83, 1.67, 7.67], [10.35, 0.62, 10.7], [8.46, 4.14, 9.29], [1.37, 11.16, 2.39], [7.07, 4.55, 3.1], [9.95, 10.15, 7.04], [0.45, 8.52, 8.25], [9.54, 6.88, 10.68], [4.4, 2.38, 5.62], [1.81, 1.73, 5.28], [8.43, 5.04, 6.75], [4.69, 10.15, 10.64], [2.2, 5.71, 2.23], [1.99, 6.26, 5.24], [1.22, 1.85, 0.68], [11.33, 1.85, 3.47], [9.83, 6.66, 1.76], [10.77, 6.19, 5.87], [6.31, 0.19, 1.69], [0.17, 4.04, 1.76], [2.71, 8.87, 6.36], [0.54, 6.27, 9.75], [3.0, 1.09, 10.2], [6.31, 11.08, 4.29], [4.28, 5.76, 9.9], [8.69, 0.68, 8.45], [7.25, 8.04, 10.49], [7.26, 10.8, 10.86], [6.89, 2.07, 3.99], [10.77, 3.46, 10.61], [6.09, 6.3, 5.47], [4.33, 3.18, 9.18], [8.79, 8.97, 0.96], [11.11, 1.9, 8.14], [4.99, 5.51, 1.65], [7.33, 2.69, 7.38], [4.6, 4.45, 3.92], [9.38, 4.8, 4.13], [3.58, 7.8, 0.97], [6.94, 9.64, 8.47], [9.05, 2.58, 5.13], [4.15, 9.56, 3.94], [0.31, 8.07, 0.46], [8.3, 2.39, 11.29], [8.42, 8.18, 5.82], [6.23, 4.02, 10.67], [2.33, 2.96, 3.09], [3.8, 0.47, 1.21], [10.83, 9.3, 2.8], [1.93, 8.3, 3.7], [5.37, 2.81, 1.91]], "Si": [[5.67, 9.64, 4.57], [3.17, 1.45, 6.11], [1.39, 7.4, 8.97], [7.85, 3.89, 10.8], [5.21, 4.49, 9.51], [7.66, 9.5, 9.96], [2.99, 2.29, 9.14], [5.54, 4.27, 2.56], [1.11, 2.68, 4.15], [7.66, 4.23, 7.88]], "Te": [[10.2, 8.23, 7.03], [5.18, 9.98, 7.84], [10.21, 4.31, 5.81], [5.44, 1.1, 3.14], [2.14, 0.21, 0.41], [5.29, 4.15, 5.67], [10.55, 9.58, 0.95], [7.57, 7.04, 4.61], [11.17, 11.29, 3.42], [2.48, 9.92, 4.83], [0.0, 3.57, 8.83], [3.72, 6.81, 2.49], [0.5, 7.07, 4.31], [3.38, 6.88, 6.43], [4.38, 7.72, 10.29], [5.58, 0.25, 11.27], [10.3, 11.14, 8.81], [11.1, 6.28, 0.24], [8.48, 3.18, 3.4], [7.75, 0.95, 6.77], [10.16, 2.06, 0.45], [8.21, 7.02, 0.7], [1.93, 3.78, 1.41]]}}, "density": {"method": "The volume that VASP's r²SCAN+rVV10 gave after the learned potential's quench.", "known_error": "It was 4% from the measured density (root mean square) in 45 oxide glasses and dense films.", "g_per_cm3": 4.76}, "thermal_conductivity": {"method": "Calculated by the harmonic theory of Allen and Feldman, in r²SCAN+rVV10 without spin, by our plane-wave PAW DFT code. That relaxed the cell's atoms again at its volume, to 0.003 eV/Å, and found its force constants by perturbation theory, at 500 eV and Γ. They were interpolated to 4×4×4 wavevectors, with the long-ranged forces of the Born charges. A mode's diffusivity sums its couplings to the others by the heat flux, and we gave that sum's delta function a Gaussian's standard deviation of 1.1 meV, which is four spacings of the lower half of the modes. The modes have Bose–Einstein statistics, and the structure is frozen at every temperature. Anharmonicity, the long free paths of sound waves, any electrons' heat and a film's interfaces are left out.", "known_error": "It usually reads low, and it failed its check on films. For about 55 bulk oxide glasses at room temperature, it gave a median 0.8 of the measured value, and 0.65 to 1.1 for eight in ten. About a quarter of those were measured as diffusivities, which we multiplied by our own heat capacities. For 19 oxide and nitride films the median was 0.8 too, but that range was 0.5 to 1.6, and it predicted the changes between one laboratory's films no better than assuming none. In–Zn and In–Ga–Zn oxides read 0.45 to 0.75, and no oxide of Hf or Zr could be checked. Other temperatures are nearly unchecked, and the cold values can be much lower still, as Si₃N₄'s was at 100 K.", "at_300_k_w_per_m_k": 0.528, "along_x_y_and_z_at_300_k_w_per_m_k": [0.543, 0.587, 0.454], "by_temperature_w_per_m_k": {"100 K": 0.308, "150 K": 0.396, "200 K": 0.455, "250 K": 0.497, "300 K": 0.528, "400 K": 0.569, "500 K": 0.593, "600 K": 0.608}}, "dielectric_response": {"method": "Perturbation theory in r²SCAN+rVV10 by our DFT code, on a shifted 2×2×2 mesh, with the ions' part from the harmonic modes at Γ. One soft mode can dominate that part in a cell.", "known_error": "These weren't themselves checked against measurements. In 356 oxide cells both constants were a median 2% above those of a method in VASP, whose static constant erred by about 25% against measured oxides. That one was 1.6 to 1.8 times too high for five of nine films with much La or Zr, and only 0.4 to 0.6 of the four highest measured constants, those of Nb₂O₅, SrTa₂O₆, LaLuO₃ and a bismuth borate.", "electronic_dielectric_constant": 3.87, "static_dielectric_constant": 14.0, "mean_born_charges_e": {"O": -2.05, "Si": 3.71, "Te": 4.26}}, "run_times": ["r²SCAN+rVV10 relaxation, perturbation theory with a field and Allen–Feldman sums in our DFT code (99 atoms): 645 s on 16 vCPUs (AMD EPYC)."]}